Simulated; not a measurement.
{"formula": "Sr2YbReO6", "space_group": "Fm-3m", "property": "vacancy", "of": {"defect": "Re vacancy", "charge": 0}, "method": {"name": "r²SCAN supercell, relaxed in a fixed cell", "program": "dft", "known_error": "In 25 pure metals the vacancy's energy was 0.3 eV from the measured one on average and up to 1.1 eV off; no alloy or metallic compound was checked, and of magnetic compounds only two oxides, whose O vacancies were 0.3 and 0.9 eV too high."}, "notes": ["The values leave out spin–orbit coupling.", "The remaining notes are on the crystal's structure and ground state.", "A real form can lie above another if it is made at high pressure or temperature. DFT can also misrank two forms, as r²SCAN puts rutile above anatase, and hcp Co above bcc.", "r²SCAN binds trivalent Yb too weakly, by about 0.6 eV for each Yb atom beyond its usual error, and divalent YbCl₂ by 0.4, in our tests against measurement. It also puts Yb's filled 4f levels too high, which narrows the gap of a compound of divalent Yb or closes it.", "r²SCAN can give a metal moments that are too large, or that the real one lacks, and can choose the wrong order."], "caution": "The crystal's structure or ground state is in some doubt; see the notes after the results.", "values": {"formation_energy_with_its_atom_put_in_its_element_eV": null, "element_as": null, "change_of_net_moment_muB": null}, "structure": {"cell": {"a": 8.214}, "sites": [["Sr", "8c", 0.25, 0.25, 0.25], ["Yb", "4a", 0, 0, 0], ["Re", "4b", 0.5, 0.5, 0.5], ["O", "24e", 0.2645, 0, 0]], "relaxed_in": "r²SCAN", "starting_structure": "a calculated one from the Materials Project"}, "ground_state": {"method": "r²SCAN", "program": "dft", "energy_above_hull_meV_per_atom": 42, "magnetic_order": "ferrimagnetic", "kind_of_order_is_decided_in_this_method": false}, "notes_on_the_results": {"notes": ["Its energy isn't settled. Of the 15 atoms over 5.8 Å away, it moves 2 by more than the 0.5 Å that is allowed. The largest such move is O's 0.67 Å, so the supercell may be too small for it, or the crystal unstable. The crystal itself has a lower form, into which the defect lets it relax. With the atom put back, the supercell of 60 atoms relaxes to 31 meV per atom under the crystal, or 1.86 eV in all. There O has moved furthest, by 0.44 Å, and to within 0.1 Å the space group is C2/m. It changes the moments of atoms over 5.8 Å away by up to 0.5 μB, so the supercell has left the crystal's magnetic state. In a supercell of 60 atoms that repeats every 10.1 Å, the calculation gave 4.82 eV for the vacancy, against hcp Re (space group P6_3/mmc). The vacancy is set against the supercell relaxed without it, which lies 1.86 eV under the undistorted crystal. The cell's net moment changed by −7.00 μB. A lone vacancy's energy in this crystal may be very different, so nothing here counts as a value. A learned potential (PET-OMat) finds the crystal itself ready to distort, as DFT does, so DFT started from the undistorted crystal. Other minima weren't looked for, and one may be lower.", "The remaining notes are on the crystal's structure and ground state.", "The crystal lies 42 meV per atom above another structure of this formula, one built by analogy with a form of Sr₂CaReO₆, in space group P2_1/c.", "The magnetic order is undecided, since the lowest states are too close to rank with confidence.", "A distortion to a lower symmetry strains the crystal by up to 0.2%, which is averaged out in the structure that is given.", "With an open 4f shell on Yb, the crystal may really have a gap: in our tests r²SCAN left none in NaYbS₂, to which HSE06 gave 2.2 eV.", "The ground state leaves out spin–orbit coupling, which is strong on Re, and can change or remove the moments, and with them the order and any gap."]}, "run_times": {"this_property": ["The learned potential PET-OMat, relaxations of a supercell with a vacancy (59 atoms, 1 defect position): 49 s on 16 vCPUs (AMD EPYC).", "r²SCAN relaxation in a fixed cell, 2 runs (3×3×3 k-mesh, spin-polarised): 2.2 min (59 atoms, 10 steps) and 2.5 min (60 atoms, 8 steps) on 16 vCPUs (AMD EPYC).", "r²SCAN single point, 3 runs (spin-polarised): from 1.9 min (10 atoms, 1,152 k-points) to 4.3 min (59 atoms, 192 k-points) on 16 vCPUs (AMD EPYC), summing to 9.6 min.", "r²SCAN single point (10 atoms, 162 k-points, spin-polarised): 37 s on 4 vCPUs (AMD EPYC).", "Together these used 4.1 vCPU-hours.", "Its runs, timed or not, include those on the perfect crystal, but not any shared ones behind its element's energy."]}}